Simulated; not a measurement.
{"material": "amorphous SiO₂/largely crystalline HfO₂ with an oxide layer of 75% Pb and 25% Cs", "family": "dipole layers between amorphous silica and largely crystalline hafnia", "design": {"dopant": "Cs", "codopant": "Pb", "share": 75}, "added_cations_1e14_per_cm2": {"Cs": 1.81, "Pb": 5.44}, "method": "Learned potentials made this structure. NEP89 quenched the two films, and PET-MAD relaxed them, and then, with every mass set to 25 u, melted the middle of the stack at 5000 K, held it at 3200 K for 4.5 ps, cooled it to 1400 K in 9 ps and then to 100 K, and relaxed it. r²SCAN at 500 eV (PAW, Γ point, dipole correction) then relaxed it for up to 12 steps, towards 0.12 eV/Å. Atoms tagged 0 stayed where the potentials put them, and those tagged 2 moved as one body. The undoped stacks' and crystalline oxides' values were calculated beforehand in the DFT code, with the same PAW files. A threshold shift is the vacuum step of a blank, which is the same stack with a layer of HfO₂, less this stack's.", "check_against_measurements": "This method missed its check: for six elements, differences between mean shifts were 0.32 V off, where 0.25 was allowed and predicting no change gives 0.44. That supports a large change's direction, and not its size. The other quantities are unchecked. No measured shift was compared for Cs. No measured shift was compared for Pb.", "limits": "There is no silicon channel, gate metal or fixed charge, and the layer was put at the interface by hand. The potentials have no explicit long-range electrostatics. PET-MAD's energies favour large dipoles more than r²SCAN's do, so it probably exaggerates differences between layers. The slab's free faces can set its gap. The melt's height is fixed by an assumed volume for each oxide, which the added thickness mostly repeats.", "note": "This is one small glass. Its step scatters from glass to glass by 0.6 to 1.2 V, depending on the layer, so only the mean of many is a prediction. A state's shares are as the DFT code divides it among the atoms, and another division would give other shares.", "zero_of_the_shifts": "The blank only adds HfO₂ to HfO₂, which should shift nothing, yet its vacuum step lies 0.26 ± 0.05 V from that of the stack with no layer, for an unknown cause. So the zero of these shifts is unsure by about that much, and those from the blank were mostly more negative than the measured ones.", "threshold_shift_of_all_cells_V": {"mean": -1.32, "standard_error": 0.08, "cells": 127, "mean_from_the_stack_with_no_layer": -1.052}, "r2SCAN": {"vacuum_step_hafnia_less_silica_eV": -0.955, "slab_gap_eV": 2.585, "highest_filled_state_shares": {"Si": 0.0, "O": 0.94, "Hf": 0.05, "Pb": 0.0, "Cs": 0.0}, "lowest_empty_state_shares": {"Si": 0.01, "O": 0.31, "Hf": 0.02, "Pb": 0.64, "Cs": 0.02}, "threshold_shift_V": -0.206, "largest_force_left_eV_per_angstrom": 0.076, "dopants": {"Cs": {"effective_coordination_number": 4.8, "oxygen_bond_angstrom": 3.079, "share_of_its_oxygens_on_Si": 0.7, "share_of_its_oxygens_on_Hf": 0.4}, "Pb": {"effective_coordination_number": 3.4, "oxygen_bond_angstrom": 2.344, "share_of_its_oxygens_on_Si": 0.38, "share_of_its_oxygens_on_Hf": 0.75}}, "Si_O_Si_bridges": 45, "oxygens_on_one_Si": 7, "O_O_bonds": 0}, "structure_from_the_learned_potentials": {"cell_angstrom": [10.5, 10.5, 30.0], "elements": "Si Si O O Si O Si O Si Si O O O O O O Si O O Si O O Si O O O O O Si O O O O Si O O Si Si O O Si O Si Si O O Si Si O O O O O O Si O O O O O O O Si O O Si O Si Si O O Si O O O O O O Hf O Hf O O O Hf O O O O O O O Hf O O Hf O O O Hf O Hf Hf Hf Hf O Hf O Hf Hf O Hf O O O O O Hf O O Hf Hf O O Hf Hf O O O O O O O O O Hf Hf O O O Hf O Hf Hf Pb O O Pb Pb Cs Pb O Pb O O O Cs Pb O", "tags": "010100001110000111011110010011111110011000011100010101100011100111101110222111122111211111221222111121221221211221212112212121111211122211211112111111111111111", "positions_angstrom": [[4.026, 0.804, 6.052], [7.856, 3.53, 11.989], [7.85, 9.579, 5.206], [7.547, 6.855, 9.985], [6.425, 9.243, 5.963], [7.815, 1.216, 8.419], [9.622, 6.257, 5.881], [5.628, 2.714, 8.699], [4.432, 7.949, 10.712], [1.047, 1.678, 10.758], [1.518, 5.324, 11.565], [0.784, 2.546, 5.361], [5.471, 4.987, 5.412], [0.204, 5.222, 5.18], [9.85, 6.064, 7.499], [5.13, 7.65, 9.243], [6.751, 1.828, 9.515], [1.814, 9.762, 9.236], [6.724, 6.075, 7.473], [6.31, 6.496, 9.003], [10.358, 4.327, 9.569], [3.457, 4.117, 10.029], [0.079, 4.469, 11.21], [9.876, 7.841, 5.534], [8.093, 5.905, 5.371], [3.05, 8.747, 11.163], [2.8, 4.302, 5.3], [1.184, 4.244, 7.373], [8.104, 6.344, 11.442], [6.127, 0.566, 10.361], [1.762, 6.063, 9.124], [1.926, 1.824, 9.379], [7.241, 2.87, 13.32], [4.713, 4.039, 8.981], [5.737, 5.11, 9.574], [3.598, 0.368, 7.585], [8.024, 10.09, 8.329], [2.646, 5.504, 10.423], [5.615, 8.734, 11.545], [4.524, 2.376, 5.895], [1.084, 0.961, 5.664], [5.212, 10.276, 5.579], [9.383, 9.387, 5.775], [6.381, 10.224, 11.788], [9.436, 3.704, 12.208], [1.864, 0.523, 11.618], [1.238, 4.073, 5.761], [2.177, 0.593, 8.374], [4.113, 4.438, 7.552], [0.179, 9.113, 11.271], [6.049, 7.687, 5.565], [3.824, 6.462, 11.08], [2.629, 0.649, 5.183], [8.496, 9.45, 9.715], [0.257, 7.746, 16.591], [6.734, 9.429, 7.565], [9.28, 9.691, 7.38], [1.032, 0.646, 7.251], [7.486, 2.754, 10.614], [1.042, 3.043, 11.513], [9.653, 5.947, 11.28], [10.432, 10.447, 5.082], [4.257, 4.004, 5.995], [3.391, 10.243, 16.95], [7.191, 5.021, 11.872], [9.321, 10.062, 10.955], [8.069, 10.175, 12.018], [0.467, 5.274, 8.393], [1.725, 9.59, 10.835], [5.679, 0.445, 13.02], [10.038, 0.999, 10.602], [6.55, 6.152, 5.878], [5.507, 9.838, 24.106], [7.973, 8.419, 22.763], [2.958, 9.961, 24.219], [6.861, 6.605, 20.708], [5.235, 4.533, 14.624], [0.155, 1.258, 22.154], [5.343, 4.73, 16.593], [10.481, 9.989, 24.262], [9.809, 1.415, 23.909], [3.703, 1.655, 19.565], [0.179, 8.261, 22.118], [5.431, 8.412, 21.998], [9.576, 4.752, 23.776], [7.07, 5.957, 15.984], [9.529, 6.781, 16.12], [9.462, 6.596, 19.69], [6.972, 3.204, 16.622], [0.195, 4.886, 22.087], [3.069, 6.619, 24.147], [7.997, 4.567, 22.592], [10.44, 1.404, 19.89], [0.573, 3.078, 24.056], [8.442, 6.444, 24.237], [6.729, 10.023, 22.536], [6.475, 1.25, 18.315], [0.751, 8.974, 15.66], [5.409, 4.998, 22.135], [2.742, 6.369, 18.592], [5.537, 1.362, 22.3], [5.88, 8.302, 19.938], [4.212, 8.301, 23.657], [1.902, 3.074, 22.53], [2.772, 10.302, 18.876], [2.725, 8.328, 22.243], [1.614, 10.024, 22.613], [10.014, 8.267, 17.953], [4.264, 1.115, 23.91], [5.552, 1.226, 20.105], [9.121, 4.619, 18.039], [9.634, 8.094, 23.814], [0.382, 6.504, 24.118], [9.222, 1.698, 18.201], [2.803, 4.866, 22.302], [6.85, 10.174, 20.558], [5.79, 1.805, 24.918], [5.526, 5.107, 20.106], [1.444, 6.481, 20.397], [8.66, 3.024, 24.618], [6.938, 6.393, 22.719], [8.318, 6.517, 17.833], [8.048, 0.934, 23.188], [1.438, 10.16, 20.534], [4.332, 5.002, 23.811], [7.822, 3.112, 18.573], [9.286, 3.147, 20.202], [7.109, 8.076, 18.357], [3.747, 4.57, 19.384], [3.488, 3.079, 23.98], [9.549, 10.032, 19.76], [1.376, 4.722, 18.403], [6.351, 3.137, 20.111], [5.561, 6.831, 24.094], [2.742, 1.21, 22.388], [1.696, 6.528, 22.549], [2.599, 3.085, 18.632], [4.571, 9.828, 19.573], [6.02, 4.357, 24.598], [1.41, 3.036, 20.455], [0.265, 8.321, 19.905], [2.056, 8.389, 18.822], [10.461, 4.822, 19.916], [6.85, 2.872, 23.678], [6.111, 6.738, 13.983], [7.913, 7.28, 12.736], [1.635, 6.895, 16.802], [8.398, 4.239, 15.292], [8.364, 10.13, 17.787], [0.44, 7.136, 13.431], [5.266, 1.286, 16.411], [4.013, 3.1, 17.05], [5.037, 2.684, 13.09], [6.61, 5.131, 18.384], [4.456, 6.934, 19.654], [4.106, 6.216, 17.039], [0.698, 1.241, 14.924], [3.073, 8.402, 15.731], [1.399, 1.365, 18.378]]}, "structure_after_r2SCAN": {"cell_angstrom": [10.5, 10.5, 30.0], "elements": "Si Si O O Si O Si O Si Si O O O O O O Si O O Si O O Si O O O O O Si O O O O Si O O Si Si O O Si O Si Si O O Si Si O O O O O O Si O O O O O O O Si O O Si O Si Si O O Si O O O O O O Hf O Hf O O O Hf O O O O O O O Hf O O Hf O O O Hf O Hf Hf Hf Hf O Hf O Hf Hf O Hf O O O O O Hf O O Hf Hf O O Hf Hf O O O O O O O O O Hf Hf O O O Hf O Hf Hf Pb O O Pb Pb Cs Pb O Pb O O O Cs Pb O", "tags": "010100001110000111011110010011111110011000011100010101100011100111101110222111122111211111221222111121221221211221212112212121111211122211211112111111111111111", "positions_angstrom": [[4.026, 0.804, 6.052], [7.85, 3.552, 11.975], [7.85, 9.579, 5.206], [7.512, 6.881, 9.974], [6.425, 9.243, 5.963], [7.815, 1.216, 8.419], [9.622, 6.257, 5.881], [5.628, 2.714, 8.699], [4.412, 7.947, 10.7], [1.039, 1.678, 10.755], [1.498, 5.328, 11.557], [0.784, 2.546, 5.361], [5.471, 4.987, 5.412], [0.204, 5.222, 5.18], [9.85, 6.064, 7.499], [5.089, 7.641, 9.221], [6.748, 1.83, 9.512], [1.801, 9.764, 9.229], [6.724, 6.075, 7.473], [6.285, 6.499, 8.995], [10.352, 4.318, 9.552], [3.439, 4.117, 10.021], [0.063, 4.476, 11.193], [9.876, 7.841, 5.534], [8.093, 5.905, 5.371], [3.029, 8.738, 11.141], [2.8, 4.302, 5.3], [1.184, 4.244, 7.373], [8.09, 6.361, 11.418], [6.118, 0.568, 10.348], [1.75, 6.073, 9.123], [1.928, 1.822, 9.38], [7.242, 2.901, 13.312], [4.702, 4.034, 8.984], [5.721, 5.111, 9.571], [3.598, 0.368, 7.585], [8.024, 10.09, 8.329], [2.632, 5.504, 10.42], [5.592, 8.745, 11.522], [4.524, 2.376, 5.895], [1.084, 0.961, 5.664], [5.212, 10.276, 5.579], [9.383, 9.387, 5.775], [6.364, 10.233, 11.777], [9.426, 3.734, 12.2], [1.855, 0.519, 11.609], [1.238, 4.073, 5.761], [2.177, 0.593, 8.374], [4.113, 4.438, 7.552], [0.159, 9.12, 11.27], [6.049, 7.687, 5.565], [3.81, 6.458, 11.078], [2.629, 0.649, 5.183], [8.492, 9.456, 9.714], [0.256, 7.772, 16.569], [6.734, 9.429, 7.565], [9.28, 9.691, 7.38], [1.032, 0.646, 7.251], [7.478, 2.758, 10.611], [1.022, 3.048, 11.497], [9.637, 5.955, 11.236], [10.432, 10.447, 5.082], [4.257, 4.004, 5.995], [3.414, 10.276, 16.932], [7.182, 5.036, 11.843], [9.308, 10.071, 10.96], [8.05, 10.184, 12.012], [0.467, 5.274, 8.393], [1.705, 9.588, 10.827], [5.67, 0.46, 13.006], [10.027, 1.003, 10.604], [6.55, 6.152, 5.878], [5.517, 9.884, 24.09], [7.982, 8.465, 22.747], [2.967, 10.008, 24.203], [6.864, 6.644, 20.689], [5.271, 4.548, 14.617], [0.162, 1.311, 22.135], [5.353, 4.76, 16.584], [10.49, 10.036, 24.246], [9.818, 1.462, 23.893], [3.71, 1.69, 19.553], [0.188, 8.291, 22.098], [5.434, 8.458, 21.978], [9.586, 4.799, 23.76], [7.088, 5.984, 15.967], [9.537, 6.787, 16.111], [9.476, 6.629, 19.691], [6.982, 3.225, 16.618], [0.21, 4.931, 22.069], [3.078, 6.666, 24.131], [8.007, 4.613, 22.576], [10.46, 1.43, 19.872], [0.582, 3.124, 24.04], [8.451, 6.491, 24.221], [6.738, 10.07, 22.52], [6.477, 1.271, 18.3], [0.739, 9.0, 15.634], [5.424, 5.028, 22.116], [2.754, 6.398, 18.57], [5.546, 1.409, 22.284], [5.887, 8.337, 19.924], [4.222, 8.348, 23.641], [1.912, 3.12, 22.514], [2.787, 10.34, 18.855], [2.734, 8.375, 22.227], [1.623, 10.071, 22.597], [10.029, 8.278, 17.941], [4.274, 1.162, 23.894], [5.558, 1.25, 20.089], [9.126, 4.648, 18.04], [9.644, 8.14, 23.798], [0.391, 6.551, 24.102], [9.216, 1.717, 18.196], [2.812, 4.913, 22.286], [6.857, 10.206, 20.538], [5.799, 1.852, 24.902], [5.535, 5.144, 20.093], [1.464, 6.508, 20.371], [8.669, 3.071, 24.602], [6.948, 6.44, 22.703], [8.329, 6.54, 17.827], [8.057, 0.981, 23.172], [1.448, 10.212, 20.511], [4.341, 5.049, 23.795], [7.832, 3.14, 18.576], [9.304, 3.173, 20.195], [7.118, 8.109, 18.338], [3.755, 4.606, 19.371], [3.498, 3.126, 23.964], [9.566, 10.059, 19.724], [1.387, 4.745, 18.367], [6.36, 3.169, 20.094], [5.57, 6.878, 24.077], [2.752, 1.257, 22.372], [1.705, 6.575, 22.532], [2.616, 3.122, 18.621], [4.581, 9.866, 19.549], [6.03, 4.404, 24.582], [1.428, 3.081, 20.433], [0.281, 8.355, 19.885], [2.074, 8.428, 18.808], [10.481, 4.855, 19.901], [6.859, 2.918, 23.662], [6.114, 6.752, 13.97], [7.912, 7.292, 12.716], [1.64, 6.934, 16.794], [8.409, 4.256, 15.271], [8.364, 10.146, 17.742], [0.386, 7.14, 13.423], [5.282, 1.331, 16.388], [4.028, 3.136, 17.038], [5.056, 2.712, 13.086], [6.617, 5.168, 18.365], [4.47, 6.968, 19.621], [4.117, 6.25, 17.006], [0.764, 1.322, 15.07], [3.078, 8.422, 15.72], [1.411, 1.407, 18.349]]}, "run_times": ["melt and quench of 2 cells with the learned potential PET-MAD, 64 runs (159 atoms): 3,173 to 6,071 s each on 4 vCPUs (AMD EPYC).", "r²SCAN relaxation, 127 runs (159 atoms): 117 to 1,198 s each on 16 vCPUs (AMD EPYC, Intel Xeon).", "HSE06 single point, 4 runs (159 atoms): 474 to 796 s each on 16 vCPUs (AMD EPYC, Intel Xeon)."]}